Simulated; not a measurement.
{"formula": "Rh4AuZn5", "space_group": "P4/mmm", "property": "Bader charges", "method": {"name": "r²SCAN, with Bader's analysis of the density", "program": "our DFT code", "known_error": "In our tests on over 100 crystals, our DFT code's and VASP's mean charges of an element differed by 0.01 e in the median, and by about 0.3 e at most, in perchlorates, where our DFT code's match a calculation with all the electrons."}, "notes": ["Sites are numbered by element in the order of the structure's list, and are given only where an element's atoms differ by 0.05 e or more.", "A Bader charge is not an oxidation state: in a salt it's usually smaller, and in an alloy it also counts how the atoms share the space.", "Our own script averages the atoms' charges, and gives any maximum of the density on a bond between two like atoms of a non-metal or metalloid to those atoms.", "Electrons between the atoms, as in an electride, count as an atom's unless the density has a maximum there.", "The values leave out spin–orbit coupling."], "values": {"mean_charges_e": {"Rh": -0.48, "Au": -0.53, "Zn": 0.49}, "charges_of_unlike_sites_e": {"Zn1": 0.47, "Zn2": 0.54, "Zn3": 0.47}, "mean_basin_volumes_Å3": {"Rh": 16.3, "Au": 19.1, "Zn": 10.6}}, "structure": {"cell": {"a": 3.041, "c": 14.833}, "sites": [["Rh", "2g", 0, 0, 0.2043], ["Rh", "2g", 0, 0, 0.4019], ["Au", "1a", 0, 0, 0], ["Zn", "1d", 0.5, 0.5, 0.5], ["Zn", "2h", 0.5, 0.5, 0.1124], ["Zn", "2h", 0.5, 0.5, 0.3047]], "relaxed_in": "r²SCAN", "starting_structure": "a calculated one from the Alexandria database"}, "ground_state": {"method": "r²SCAN", "program": "our DFT code", "energy_above_hull_meV_per_atom": 21, "magnetic_order": "none"}, "run_times": {"this_property": ["Our DFT code, r²SCAN single point with Bader charges (10 atoms, 676 k-points): 20 s on 4 vCPUs (AMD EPYC)."]}}